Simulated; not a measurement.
{"formula": "CaMgSnO4", "space_group": "Imma", "property": "band gap", "method": {"name": "HSE06, without phonons or spin–orbit coupling, but for the values that name the coupling", "program": "dft"}, "notes": ["The change that spin–orbit coupling makes to the gap is from HSE06 made self-consistent with it.", "Coordinates of k are in the reciprocal axes of the conventional cell."], "structure": {"cell": {"a": 6.365, "b": 6.393, "c": 9.001}, "sites": [["Ca", "4e", 0, 0.25, 0.6356], ["Mg", "4c", 0.25, 0.25, 0.25], ["Sn", "4a", 0, 0, 0], ["O", "8h", 0, 0.0309, 0.2253], ["O", "8i", 0.2171, 0.25, 0.0088]], "relaxed_in": "r²SCAN", "starting_structure": "a calculated one from the Alexandria database"}, "values": {"band_gap_eV": 4.22, "gap_type": "indirect", "valence_top_at": "zone-boundary point k = (0, 0, 1)", "conduction_bottom_at": "Γ", "least_direct_gap_eV": 4.34, "least_direct_gap_at": "Γ", "band_gap_with_spin_orbit_eV": 4.22, "least_direct_gap_with_spin_orbit_eV": 4.34}, "ground_state": {"method": "r²SCAN", "program": "dft", "energy_above_hull_meV_per_atom": 68, "band_gap_eV": 3.19, "band_gap_with_spin_orbit_eV": 3.19, "magnetic_order": "none"}, "notes_on_the_results": {"on_the_method": {"known_error": "In our tests on crystals other than halides to which it gave 4 to 6 eV, HSE06 missed 14 measured band gaps by 0.4 eV on average, nearly always too narrow, and 28 edges of absorption by as much, either way."}}, "run_times": {"this_property": ["HSE06 single point with band energies, 2 runs (14 atoms, 3×3×3 k-mesh): 14 s (bands at 1 k-point) and 28 s (bands at 5 k-points) on 16 vCPUs (AMD EPYC).", "HSE06+SOC single point with band energies (14 atoms, 3×3×3 k-mesh, bands at 1 k-point): 98 s on 16 vCPUs (AMD EPYC).", "Together these used 37 vCPU-minutes."]}}